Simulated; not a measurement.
{"formula": "CsNaHfO3", "space_group": "Cmcm", "property": "lattice thermal conductivity", "of": {"temperature_K": 600}, "method": {"name": "the phonons' Boltzmann equation with three-phonon, four-phonon and isotope scattering, and wave-like tunnelling between branches, on forces from r²SCAN", "program": "The DFT code, phono3py 4.13 and FourPhonon 1.3, with our own scripts for the force constants", "known_error": "In our test of r²SCAN near 300 K on 7 crystals with such strongly damped phonons, it was typically a factor of 1.4 from the measured value, and mostly too low."}, "notes": ["The crystal is taken as perfectly ordered, and any mixing of its elements on one kind of site, as in a solid solution, would usually lower the conductivity, and greatly if their masses differ widely.", "The conductivity is a mean over directions, for the perfect lattice as it is at 0 K, whether or not that survives to this temperature.", "The force constants were fitted to the forces in 118 randomly displaced supercells, with Born charges found by perturbation theory with r²SCAN.", "The strongest bonds set the cubic forces' share, which says little of a loosely held atom.", "The carriers' medians are weighted by the heat that each mode carries, and that of the free path needn't be the product of the other two. These medians follow whichever modes still carry the heat, so more scattering can raise them.", "The carriers' speed along a direction is only its part that way, and the figures that name no direction are of the mean.", "Branches are counted from the lowest at each wavevector.", "The phonons' mesh has 810 wavevectors, and a listed mode's share of the heat is that of all its equivalent wavevectors together. The modes nearest Γ also stand for the longer waves that the mesh misses, so their shares, and those of the lowest frequencies, depend on the mesh. The four-phonon rates are sampled at random, so the lifetime and share of a mode that is scattered mostly that way can be far off.", "Tunnelling between branches is in the conductivity, and is left out of the shares of the heat and of the medians.", "An element's sites are numbered in the order in which the structure lists them.", "Wavevectors q are in the reciprocal axes of the conventional cell.", "The values leave out spin–orbit coupling.", "The remaining notes are on the crystal's structure and ground state.", "The gap in r²SCAN is typically 20 to 30% too narrow, by our tests."], "caution": "Some of these results are doubtful; see the notes after them.", "structure": {"cell": {"a": 6.138, "b": 11.51, "c": 5.897}, "sites": [["Cs", "4c", 0, 0.2306, 0.25], ["Na", "4c", 0, 0.9252, 0.25], ["Hf", "4c", 0, 0.5529, 0.25], ["O", "4c", 0, 0.7179, 0.25], ["O", "8e", 0.2821, 0, 0]], "relaxed_in": "r²SCAN", "starting_structure": "a calculated one, made by putting other elements into a structure from the Materials Project or the Crystallography Open Database and relaxing it with the learned potential PET-OMat"}, "values": {"conductivity_W_per_m_K": 2.0, "conductivity_by_axis_W_per_m_K": {"a": 1.8, "b": 1.2, "c": 3.1}, "isotopically_pure_conductivity_W_per_m_K": 2.0, "conductivity_in_100_nm_grains_W_per_m_K": 1.8, "conductivity_by_axis_within_one_100_nm_grain_W_per_m_K": {"a": 1.5, "b": 1.0, "c": 2.8}, "frequency_below_which_heat_is_carried_in_100_nm_grains_cm-1": {"50%": 53, "90%": 477}, "percent_of_heat_by_the_lowest_three_branches_in_100_nm_grains": 55, "lattice_thermal_diffusivity_mm2_per_s": 0.9, "isochoric_heat_capacity_MJ_per_m3_K": 2.27, "heat_carriers": {"median_free_path_nm": 9.0, "median_speed_km_per_s": 2.2, "median_lifetime_ps": 5.0, "percent_of_heat_capacity_that_carries_half_the_heat": 2.1}, "heat_carriers_along_the_best_direction": {"median_speed_km_per_s": 2.2, "median_lifetime_ps": 3.6, "percent_of_heat_capacity_that_carries_half_the_heat": 1.8}, "heat_carriers_along_the_worst_direction": {"median_speed_km_per_s": 1.6, "median_lifetime_ps": 7.5, "percent_of_heat_capacity_that_carries_half_the_heat": 0.45}, "frequency_below_which_heat_is_carried_cm-1": {"50%": 47, "90%": 454}, "percent_of_heat_by_frequency_cm-1": {"0 to 100": 73, "100 to 200": 7, "200 to 300": 4, "300 to 400": 3, "400 to 500": 7, "500 to 600": 4, "over 600": 2}, "percent_of_heat_by_branch": {"1": 20, "2": 23, "3": 18, "4": 2, "5": 2, "6": 2, "7 to 36": 33}, "modes_that_carry_the_most_heat": [{"branch": 3, "at": "q = (1/9, 1/5, 1/9)", "equivalent_wavevectors": 8, "frequency_cm-1": 39, "speed_km_per_s": 4.0, "lifetime_ps": 9.8, "percent_of_heat": 2.4}, {"branch": 3, "at": "q = (1/9, 0, 1/9)", "equivalent_wavevectors": 4, "frequency_cm-1": 36, "speed_km_per_s": 4.7, "lifetime_ps": 10, "percent_of_heat": 1.9}, {"branch": 2, "at": "q = (1/9, 1/5, 1/9)", "equivalent_wavevectors": 8, "frequency_cm-1": 29, "speed_km_per_s": 3.0, "lifetime_ps": 14, "percent_of_heat": 1.9}, {"branch": 3, "at": "q = (0, 1/5, 1/9)", "equivalent_wavevectors": 4, "frequency_cm-1": 38, "speed_km_per_s": 4.6, "lifetime_ps": 8.6, "percent_of_heat": 1.6}, {"branch": 2, "at": "q = (2/9, 1/5, 1/9)", "equivalent_wavevectors": 8, "frequency_cm-1": 37, "speed_km_per_s": 3.4, "lifetime_ps": 9.9, "percent_of_heat": 1.5}, {"branch": 2, "at": "q = (1/9, 0, 1/9)", "equivalent_wavevectors": 4, "frequency_cm-1": 26, "speed_km_per_s": 3.6, "lifetime_ps": 12, "percent_of_heat": 1.5}, {"branch": 3, "at": "q = (1/9, 1/5, 0)", "equivalent_wavevectors": 4, "frequency_cm-1": 31, "speed_km_per_s": 3.8, "lifetime_ps": 12, "percent_of_heat": 1.4}, {"branch": 3, "at": "q = (0, 0, 1/9)", "equivalent_wavevectors": 2, "frequency_cm-1": 35, "speed_km_per_s": 5.1, "lifetime_ps": 9.5, "percent_of_heat": 1.4}], "heat_capacity_weighted_anharmonic_linewidth_percent_of_frequency": 5.2, "cubic_forces_at_classical_thermal_displacements_percent_of_harmonic": 25, "four_phonon_percent_of_heat_carrying_phonons_scattering": 20, "tunnelling_percent_of_conductivity": 13}, "ground_state": {"method": "r²SCAN", "program": "dft", "energy_above_hull_meV_per_atom": 34, "magnetic_order": "none"}, "notes_on_the_results": {"notes": ["The conductivity would be 26% higher without four-phonon scattering, and 1% lower in the relaxation-time approximation.", "Our own correction for the longest sound waves, which phono3py's mesh samples poorly, gives 7% of the conductivity.", "The grains' walls are taken to scatter every phonon. The conductivity in grains includes 0.26 W/(m K) of tunnelling, which was calculated again with the walls' scattering added to the modes' widths. The values by axis within one grain include tunnelling.", "Tunnelling isn't calculated again for the mean values without four-phonon scattering and with one isotope of each element, but is held at 0.26 W/(m K).", "By the fitted force constants, the lowest optical mode at Γ is 43 cm⁻¹, moving the atoms mostly along a, with 61% of its kinetic energy on Cs, 18% on O (11% on O1) and 18% on Hf; and the lowest mode of the waves that double the cell, at q = (0, 0, 1/2), is 29 cm⁻¹, moving the atoms mostly along a, with 51% of its kinetic energy on Cs, 31% on Hf and 14% on O. Under 40 cm⁻¹ the fit can be off by tens of cm⁻¹, and can hide a weak instability. A mode can be low because its atoms are heavy, so these shares needn't show which atom is held most loosely.", "At 600 K its phonons are strongly damped. Heat then also shifts their frequencies, which is left out, and can change the value by a third or more.", "A separate calculation of its harmonic spectrum, by frozen waves, found no imaginary mode at its own wavevectors."]}, "run_times": {"this_property": ["Drawing of randomly displaced supercells: 2 s on 4 vCPUs (Intel Xeon).", "r²SCAN single point, 102 runs: from 12 s (36 atoms, 4 k-points) to 44 s (60 atoms, 4 k-points) on 4 vCPUs (Intel Xeon), summing to 49 min.", "r²SCAN single point, 20 runs (60 atoms): from 10 s to 25 s (both of those: 6 k-points) on 16 vCPUs (Intel Xeon), summing to 5.3 min.", "r²SCAN DFPT permittivity and Born charges with their ground state (12 atoms, 48 k-points, further k-points of its own for the field's response): 14 s on 16 vCPUs (Intel Xeon).", "phono3py and FourPhonon, phonon Boltzmann transport with three-phonon scattering and randomly sampled four-phonon processes, after a fit of force constants to given forces (12 atoms, 810 three-phonon q-points): 3.8 min on 16 vCPUs (AMD EPYC).", "Together these used 5.8 vCPU-hours."]}}